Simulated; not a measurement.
{"material": "amorphous SiO₂/largely crystalline HfO₂ with an oxide layer of 75% Dy and 25% Sm", "family": "dipole layers between amorphous silica and largely crystalline hafnia", "design": {"dopant": "Dy", "codopant": "Sm", "share": 25}, "added_cations_1e14_per_cm2": {"Dy": 5.44, "Sm": 1.81}, "method": "Learned potentials made this structure. NEP89 quenched the two films, and PET-MAD relaxed them, and then, with every mass set to 25 u, melted the middle of the stack at 5000 K, held it at 3200 K for 4.5 ps, cooled it to 1400 K in 9 ps and then to 100 K, and relaxed it. r²SCAN in our DFT code at 500 eV (PAW, Γ point, dipole correction) then relaxed it for up to 12 steps, towards 0.12 eV/Å. Atoms tagged 0 stayed where the potentials put them, and those tagged 2 moved as one body. The undoped stacks' and crystalline oxides' values were calculated beforehand in our DFT code, with the same PAW files. A threshold shift is the vacuum step of a blank, which is the same stack with a layer of HfO₂, less this stack's. The learned potential is poor for open 4f shells, so it melted Y in place of Dy, and only the DFT relaxation tells the two apart. There Dy is trivalent, with its 4f electrons held in the core, so their levels are left out of the gap. The learned potential is poor for open 4f shells, so it melted Y in place of Sm, and only the DFT relaxation tells the two apart. There Sm is trivalent, with its 4f electrons held in the core, so their levels are left out of the gap.", "check_against_measurements": "This method missed its check: for six elements, differences between mean shifts were 0.32 V off, where 0.25 was allowed and predicting no change gives 0.44. That supports a large change's direction, and not its size. The other quantities are unchecked. Measured with Dy alone, in other stacks: about −0.25 V from a 1 nm cap, of which an unknown share reached the interface (Van Elshocht et al., Journal of Vacuum Science and Technology B 27, 209, 2009). No measured shift was compared for Sm.", "limits": "There is no silicon channel, gate metal or fixed charge, and the layer was put at the interface by hand. The potentials have no explicit long-range electrostatics. PET-MAD's energies favour large dipoles more than r²SCAN's do, so it probably exaggerates differences between layers. The slab's free faces can set its gap. The melt's height is fixed by an assumed volume for each oxide, which the added thickness mostly repeats.", "note": "This is one small glass. Its step scatters from glass to glass by 0.6 to 1.2 V, depending on the layer, so only the mean of many is a prediction. A state's shares are as our DFT code divides it among the atoms, and another division would give other shares.", "caution": "Some of these results are doubtful; see the notes after them.", "zero_of_the_shifts": "The blank only adds HfO₂ to HfO₂, which should shift nothing, yet its vacuum step lies 0.26 ± 0.05 V from that of the stack with no layer, for an unknown cause. So the zero of these shifts is unsure by about that much, and those from the blank were mostly more negative than the measured ones.", "threshold_shift_of_all_cells_V": {"mean": -0.396, "standard_error": 0.062, "cells": 128, "mean_from_the_stack_with_no_layer": -0.131}, "r2SCAN": {"vacuum_step_hafnia_less_silica_eV": -0.785, "slab_gap_eV": 4.218, "highest_filled_state_shares": {"O": 0.95, "Si": 0.0, "Hf": 0.05, "Dy": 0.0, "Sm": 0.0}, "lowest_empty_state_shares": {"O": 0.39, "Si": 0.0, "Hf": 0.61, "Dy": 0.0, "Sm": 0.0}, "threshold_shift_V": -0.61, "largest_force_left_eV_per_angstrom": 0.112, "dopants": {"Dy": {"effective_coordination_number": 5.57, "oxygen_bond_angstrom": 2.287, "share_of_its_oxygens_on_Si": 0.67, "share_of_its_oxygens_on_Hf": 0.37}, "Sm": {"effective_coordination_number": 5.26, "oxygen_bond_angstrom": 2.293, "share_of_its_oxygens_on_Si": 0.27, "share_of_its_oxygens_on_Hf": 0.73}}, "Si_O_Si_bridges": 41, "oxygens_on_one_Si": 15, "O_O_bonds": 0}, "structure_from_the_learned_potentials": {"cell_angstrom": [10.5, 10.5, 29.0], "elements": "O O Si O Si O O O O O Si Si O O O O O O O Si O O Si O O O O O Si O O O O Si O Si O Si O O Si O O O Si O O O Si O Si Si Si Si Si O O O O O O O O O Si Si Si Si O Si O Si O O O Hf O O O O O O O Hf Hf O O O O O Hf Hf O O O O O O Hf Hf O O Hf O Hf O O Hf Hf O Hf Hf O O Hf O Hf O O Hf O O O O O O Hf O Hf O O Hf O O O Hf O Hf Hf O O Hf Hf O O O O O O Dy Dy O Dy O Sm O O Dy O Dy Sm O Dy O", "tags": "11101100100001111100010011001010101110101001101101000000001100000111111121221212111222211121221111211111122112211222122221212222112211121122211211111111111111111111", "positions_angstrom": [[2.967, 3.381, 11.75], [10.267, 4.594, 9.47], [1.184, 0.724, 9.174], [2.556, 7.418, 8.653], [5.658, 1.363, 14.814], [6.12, 2.319, 13.475], [2.048, 0.667, 7.826], [3.734, 3.728, 5.893], [1.202, 9.659, 9.774], [0.396, 8.59, 7.609], [4.088, 7.032, 8.303], [5.14, 9.681, 6.774], [4.251, 5.845, 7.215], [2.968, 0.654, 12.351], [7.327, 9.636, 12.413], [6.661, 4.776, 12.373], [0.323, 7.172, 9.999], [1.075, 5.189, 11.684], [7.866, 5.01, 7.504], [4.957, 4.532, 6.577], [5.914, 10.472, 7.975], [8.27, 10.433, 9.21], [1.022, 4.642, 8.466], [4.654, 8.32, 7.513], [8.558, 1.837, 10.993], [6.178, 9.13, 10.126], [7.579, 8.41, 7.804], [7.849, 2.363, 8.243], [0.282, 0.797, 14.905], [9.134, 9.117, 5.732], [4.947, 10.495, 14.357], [1.551, 3.405, 7.554], [7.21, 4.481, 9.848], [1.189, 8.236, 8.957], [7.601, 7.411, 13.676], [10.419, 5.727, 10.634], [5.461, 7.64, 12.384], [7.139, 3.821, 8.323], [3.548, 5.928, 11.746], [9.204, 5.132, 5.361], [2.587, 4.8, 11.117], [6.347, 9.361, 5.698], [3.873, 10.435, 6.101], [2.318, 4.881, 9.5], [7.095, 8.022, 12.245], [7.524, 7.031, 5.617], [7.505, 6.978, 11.039], [10.253, 1.408, 8.924], [2.306, 0.413, 6.243], [1.919, 1.7, 10.2], [7.704, 5.474, 5.955], [7.001, 9.549, 8.799], [0.225, 5.644, 5.748], [2.143, 3.384, 6.013], [7.676, 8.526, 6.179], [5.615, 3.677, 7.794], [6.231, 4.824, 5.548], [2.024, 1.841, 5.509], [4.804, 6.774, 9.733], [9.535, 10.249, 14.566], [0.423, 7.21, 5.292], [0.58, 5.734, 7.342], [1.295, 9.807, 5.577], [1.266, 4.502, 5.184], [0.193, 8.676, 6.017], [4.324, 7.263, 11.219], [7.558, 5.346, 11.152], [8.694, 1.47, 9.42], [9.172, 5.296, 11.605], [6.831, 3.837, 13.7], [4.63, 1.545, 10.66], [3.166, 1.811, 11.237], [9.186, 6.897, 21.982], [2.191, 7.932, 17.067], [7.437, 9.649, 23.755], [5.69, 8.36, 23.376], [4.153, 8.24, 19.391], [2.191, 4.377, 21.792], [0.032, 6.827, 16.198], [3.941, 1.967, 23.814], [0.105, 1.637, 16.259], [0.082, 1.79, 13.59], [0.483, 5.516, 20.104], [9.193, 3.118, 23.38], [0.438, 0.533, 22.281], [5.695, 4.368, 21.795], [0.442, 1.967, 23.809], [5.852, 2.99, 18.173], [0.629, 7.739, 13.812], [7.476, 5.195, 19.991], [9.188, 8.361, 23.374], [0.451, 6.699, 18.112], [3.934, 9.651, 23.75], [7.438, 7.209, 23.802], [3.971, 3.048, 20.126], [1.391, 4.949, 14.563], [4.027, 5.62, 20.068], [4.88, 8.196, 16.684], [7.438, 5.778, 22.275], [9.002, 9.616, 19.681], [7.358, 0.317, 20.055], [2.2, 5.752, 18.251], [5.518, 9.581, 19.682], [0.149, 0.285, 20.035], [1.846, 6.752, 15.159], [3.936, 7.211, 23.801], [3.939, 4.406, 23.747], [2.347, 4.299, 19.649], [0.311, 1.336, 18.266], [0.434, 9.652, 23.746], [3.937, 5.78, 22.275], [7.639, 6.708, 18.236], [9.291, 5.409, 18.083], [7.443, 1.965, 23.816], [3.939, 0.533, 22.288], [0.44, 4.408, 23.743], [3.866, 6.983, 17.96], [5.692, 9.619, 21.797], [2.189, 6.899, 21.978], [5.693, 3.115, 23.382], [2.192, 1.647, 21.993], [9.586, 7.859, 18.911], [5.688, 6.893, 21.985], [3.302, 3.549, 17.802], [2.186, 9.623, 21.792], [9.191, 4.372, 21.792], [2.192, 3.119, 23.378], [5.692, 1.644, 22.0], [3.969, 1.654, 18.595], [0.787, 3.05, 19.317], [9.189, 1.647, 21.996], [7.44, 0.53, 22.288], [2.323, 0.79, 17.839], [7.13, 8.296, 19.312], [4.102, 0.461, 20.2], [2.188, 8.363, 23.371], [7.559, 7.293, 16.383], [5.551, 4.354, 19.708], [0.438, 5.782, 22.27], [7.443, 4.405, 23.75], [9.183, 9.622, 21.795], [9.422, 4.154, 19.654], [4.775, 4.088, 16.557], [0.439, 7.212, 23.797], [3.858, 5.793, 15.944], [9.18, 10.494, 17.895], [8.924, 2.551, 18.632], [7.119, 1.162, 15.492], [1.657, 10.43, 14.87], [8.38, 1.14, 13.1], [3.41, 9.772, 16.14], [5.697, 5.649, 17.961], [0.021, 3.968, 13.406], [3.438, 8.598, 11.311], [7.392, 1.301, 17.68], [6.133, 4.619, 14.95], [4.641, 2.24, 15.744], [5.592, 7.076, 15.0], [5.339, 0.253, 17.939], [2.032, 9.235, 12.973], [9.215, 8.099, 14.987], [8.393, 3.441, 13.826], [5.115, 10.252, 11.686], [3.27, 8.101, 14.406]]}, "structure_after_r2SCAN": {"cell_angstrom": [10.5, 10.5, 29.0], "elements": "O O Si O Si O O O O O Si Si O O O O O O O Si O O Si O O O O O Si O O O O Si O Si O Si O O Si O O O Si O O O Si O Si Si Si Si Si O O O O O O O O O Si Si Si Si O Si O Si O O O Hf O O O O O O O Hf Hf O O O O O Hf Hf O O O O O O Hf Hf O O Hf O Hf O O Hf Hf O Hf Hf O O Hf O Hf O O Hf O O O O O O Hf O Hf O O Hf O O O Hf O Hf Hf O O Hf Hf O O O O O O Dy Dy O Dy O Sm O O Dy O Dy Sm O Dy O", "tags": "11101100100001111100010011001010101110101001101101000000001100000111111121221212111222211121221111211111122112211222122221212222112211121122211211111111111111111111", "positions_angstrom": [[3.049, 3.439, 11.641], [10.252, 4.602, 9.447], [1.149, 0.738, 9.139], [2.556, 7.418, 8.653], [5.614, 1.406, 14.424], [6.018, 2.408, 13.115], [2.048, 0.667, 7.826], [3.734, 3.728, 5.893], [1.181, 9.677, 9.777], [0.396, 8.59, 7.609], [4.088, 7.032, 8.303], [5.14, 9.681, 6.774], [4.251, 5.845, 7.215], [2.946, 0.73, 12.19], [7.271, 9.825, 12.231], [6.586, 4.941, 12.225], [0.325, 7.193, 9.983], [1.042, 5.16, 11.623], [7.866, 5.01, 7.504], [4.957, 4.532, 6.577], [5.914, 10.472, 7.975], [8.239, 10.443, 9.237], [1.022, 4.642, 8.466], [4.654, 8.32, 7.513], [8.629, 1.939, 10.878], [6.266, 9.046, 10.166], [7.579, 8.41, 7.804], [7.849, 2.363, 8.243], [0.342, 0.882, 14.554], [9.134, 9.117, 5.732], [4.922, 10.533, 13.973], [1.551, 3.405, 7.554], [7.222, 4.448, 9.825], [1.189, 8.236, 8.957], [7.636, 7.544, 13.212], [10.395, 5.749, 10.602], [5.457, 7.707, 12.215], [7.139, 3.821, 8.323], [3.446, 6.044, 11.722], [9.204, 5.132, 5.361], [2.57, 4.849, 11.083], [6.347, 9.361, 5.698], [3.873, 10.435, 6.101], [2.316, 4.924, 9.467], [7.041, 8.223, 11.789], [7.524, 7.031, 5.617], [7.511, 7.022, 10.717], [10.222, 1.348, 8.773], [2.306, 0.413, 6.243], [1.806, 1.797, 10.139], [7.704, 5.474, 5.955], [7.001, 9.549, 8.799], [0.225, 5.644, 5.748], [2.143, 3.384, 6.013], [7.676, 8.526, 6.179], [5.615, 3.677, 7.794], [6.231, 4.824, 5.548], [2.024, 1.841, 5.509], [4.806, 6.749, 9.712], [9.613, 10.332, 14.202], [0.423, 7.21, 5.292], [0.58, 5.734, 7.342], [1.295, 9.807, 5.577], [1.266, 4.502, 5.184], [0.193, 8.676, 6.017], [4.276, 7.321, 11.147], [7.552, 5.443, 11.029], [8.706, 1.483, 9.356], [9.137, 5.378, 11.564], [6.783, 3.872, 13.432], [4.548, 1.554, 10.431], [3.129, 1.885, 11.083], [9.194, 6.88, 21.514], [2.206, 7.951, 16.642], [7.445, 9.633, 23.287], [5.697, 8.344, 22.907], [4.134, 8.248, 18.977], [2.199, 4.36, 21.324], [0.068, 6.742, 15.768], [3.948, 1.95, 23.346], [0.106, 1.76, 15.874], [0.146, 1.872, 13.25], [0.488, 5.52, 19.638], [9.201, 3.101, 22.912], [0.446, 0.516, 21.813], [5.702, 4.352, 21.327], [0.45, 1.95, 23.34], [5.813, 2.996, 17.736], [0.64, 7.678, 13.405], [7.481, 5.206, 19.537], [9.195, 8.345, 22.906], [0.454, 6.666, 17.678], [3.942, 9.634, 23.281], [7.446, 7.192, 23.334], [3.969, 3.048, 19.677], [1.537, 4.893, 14.328], [4.025, 5.616, 19.615], [4.926, 8.185, 16.274], [7.446, 5.761, 21.807], [9.006, 9.586, 19.219], [7.372, 0.299, 19.572], [2.217, 5.757, 17.799], [5.517, 9.564, 19.215], [0.158, 0.254, 19.597], [1.907, 6.75, 14.78], [3.944, 7.194, 23.333], [3.946, 4.39, 23.279], [2.351, 4.293, 19.189], [0.343, 1.332, 17.867], [0.442, 9.635, 23.278], [3.945, 5.763, 21.807], [7.654, 6.669, 17.821], [9.296, 5.369, 17.625], [7.45, 1.948, 23.348], [3.947, 0.516, 21.819], [0.448, 4.391, 23.275], [3.88, 6.996, 17.54], [5.7, 9.603, 21.329], [2.197, 6.883, 21.509], [5.701, 3.098, 22.914], [2.199, 1.63, 21.525], [9.552, 7.828, 18.418], [5.696, 6.876, 21.517], [3.229, 3.524, 17.376], [2.194, 9.606, 21.323], [9.199, 4.355, 21.324], [2.199, 3.102, 22.91], [5.7, 1.627, 21.532], [3.968, 1.642, 18.147], [0.786, 3.04, 18.917], [9.197, 1.631, 21.528], [7.448, 0.513, 21.82], [2.314, 0.777, 17.418], [7.132, 8.291, 18.848], [4.125, 0.459, 19.74], [2.195, 8.346, 22.903], [7.54, 7.207, 15.958], [5.544, 4.347, 19.266], [0.446, 5.765, 21.802], [7.451, 4.389, 23.282], [9.19, 9.606, 21.327], [9.438, 4.144, 19.211], [4.694, 4.115, 16.161], [0.447, 7.195, 23.329], [3.87, 5.854, 15.528], [9.252, 10.452, 17.435], [8.943, 2.536, 18.232], [7.11, 1.163, 14.996], [1.678, 10.475, 14.558], [8.364, 1.193, 12.908], [3.444, 9.762, 15.756], [5.665, 5.637, 17.539], [-0.016, 4.005, 13.327], [3.448, 8.691, 11.093], [7.403, 1.288, 17.23], [6.123, 4.623, 14.704], [4.617, 2.226, 15.403], [5.688, 7.057, 14.595], [5.293, 0.217, 17.464], [1.926, 9.285, 12.654], [9.223, 8.15, 14.602], [8.327, 3.47, 13.604], [5.018, 10.358, 11.628], [3.234, 8.195, 14.022]]}, "notes_on_the_results": {"known_limit": "Where our DFT code holds a lanthanide's 4f shell in the core, it uses pslibrary's PAW files with an added f projector. That projector was set by agreement with VASP, so a repeat in VASP isn't wholly independent. "}, "run_times": ["melt and quench of 2 cells with the learned potential PET-MAD, 64 runs (164 atoms): 2,102 to 5,793 s each on 4 vCPUs (AMD EPYC, Intel Xeon).", "r²SCAN relaxation in our DFT code, 128 runs (164 atoms): 162 to 1,256 s each on 16 vCPUs (AMD EPYC, Intel Xeon).", "HSE06 single point in our DFT code, 4 runs (164 atoms): 432 to 1,277 s each on 16 vCPUs (AMD EPYC, Intel Xeon)."]}